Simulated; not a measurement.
{"formula": "Ag6MgF8", "space_group": "R-3", "property": "large polarons", "method": {"name": "r²SCAN, by Fröhlich's model and Feynman's solution of it, from the band masses, the Born charges and the vibrations at Γ", "program": "dft", "known_error": "In our tests on six simple semiconductors and halides, the electrons' coupling lay within 20% of the value that follows from measurements in five (listed by Devreese, arXiv:cond-mat/0004497) and was half of it in CuCl (whose measured phonon we took from memory), and holes, edges of d or f bands and compounds of Pb, Bi or Po weren't tested."}, "notes": ["Masses are in electron masses, at the polar phonons' energy from each band edge, and α is the Fröhlich coupling. The model leaves out short-range forces, which can trap a carrier whatever its α.", "Here k is in the reciprocal vectors of the cell that is given.", "The remaining notes are on the crystal's structure and ground state.", "r²SCAN puts Cu's and Ag's filled d levels too high, so such a compound's gap is typically 1 to 2 eV too narrow, and can close."], "caution": "Some of these results are doubtful; see the notes after them.", "values": {"electron_frohlich_coupling": 2.89, "electron_polaron_binding_meV": 96, "electron_polaron_mass_m_e": 0.92, "hole_frohlich_coupling": null, "hole_polaron_binding_meV": null, "hole_polaron_mass_m_e": null, "mean_longitudinal_polar_phonon_meV": 32}, "structure": {"cell": {"a": 7.069, "c": 14.085}, "sites": [["Ag", "18f", 0.0004, 0.4228, 0.9063], ["Mg", "3a", 0, 0, 0], ["F", "6c", 0, 0, 0.3508], ["F", "18f", 0.0296, 0.7875, 0.9191]], "relaxed_in": "r²SCAN", "starting_structure": "a calculated one from the Alexandria database"}, "ground_state": {"method": "r²SCAN", "program": "dft", "energy_above_hull_meV_per_atom": 24, "magnetic_order": "none"}, "notes_on_the_results": {"notes": ["ε∞ is 3.59 and ε₀ is 11.3, and 1/ε∞ − 1/ε₀, as a mean over directions, is 0.190. The longitudinal polar modes that screen most lie between 18 and 58 meV. One mean stands for them only roughly.", "Electrons, at Γ: the conductivity mass is 0.51, and α uses ⟨√m⟩² = 0.51. Summed over the polar modes, α is 2.89, and with a mean phonon of 32 meV the length √(ħ/2mω) is 15.3 Å. The polaron is bound by 96.2 meV, and its mass is 0.92.", "Holes, at the zone-boundary point k = (0.5, 0, 0.5): the conductivity mass is 6.7, and α uses ⟨√m⟩² = 8.7. Summed over the polar modes, α is 11.95, and with a mean phonon of 32 meV the length √(ħ/2mω) is 3.7 Å. The polaron is bound by 577 meV, and its mass is 3800. With the band's anisotropy, the coupling is taken to add to the polaron's mass as α = 13.92 would in a round band. By direction and band, the masses run from about 4.2 to 27 or more, so one mass stands for them only roughly. The polaron's binding and mass are unsure, since so strongly coupled a carrier may well trap itself and hop, which a large polaron's model doesn't describe. None of these numbers for the holes counts as a value, since in r²SCAN another valley at the zone-boundary point k = (0, 0, 1.5), or a flat stretch of the band, lies within 0.05 eV of their edge, and the model leaves that out.", "With so narrow a calculated gap, ε∞ and a light band's mass can be far off, and the polarons' values with them."]}, "run_times": {"this_property": ["r²SCAN DFPT Γ-point phonons, permittivity and Born charges with their ground state (15 atoms, 5×5×5 k-mesh, further k-points of its own for the field's response): 63 s on 16 vCPUs (AMD EPYC).", "r²SCAN single point with band energies, 2 runs (15 atoms, 50 k-points): 7 s (bands at 77 k-points) and 13 s (bands at 189 k-points) on 16 vCPUs (AMD EPYC).", "r²SCAN single point with band energies, 3 runs (15 atoms, 50 k-points, bands at 18 k-points): 10 to 12 s each on 4 vCPUs (AMD EPYC), summing to 32 s.", "Together these used 24 vCPU-minutes."]}}